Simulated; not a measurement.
{"formula": "Sc6PtBi2", "space_group": "P-62m", "property": "magnetic moments under pressure", "method": {"name": "r²SCAN, from cells of slightly less and more volume with the shape and atoms relaxed, at 0 K", "program": "dft", "known_error": "In our tests of r²SCAN on three strongly magnetic metals, the net moment's fall with pressure was within 12% of the measured one in two of them, but three times too small in YFe₂, and in 29 crystals whose d ln m/d ln V was 1 or more, another meta-GGA found no magnetic order in half, and typically differed by a factor of two in the rest."}, "notes": ["The values leave out spin–orbit coupling.", "The remaining notes are on the crystal's structure and ground state.", "r²SCAN can give a metal moments that are too large, or that the real one lacks, and can choose the wrong order."], "values": {"log_moment_slope_with_log_volume": 0.45, "hydrostatic_bulk_modulus_GPa": 75.2}, "structure": {"cell": {"a": 7.825, "c": 3.982}, "sites": [["Sc", "3f", 0.3911, 0, 0], ["Sc", "3g", 0.7619, 0, 0.5], ["Pt", "1a", 0, 0, 0], ["Bi", "2d", "1/3", "2/3", 0.5]], "relaxed_in": "r²SCAN", "starting_structure": "a calculated one from the Alexandria database"}, "ground_state": {"method": "r²SCAN", "program": "dft", "energy_above_hull_meV_per_atom": 14, "magnetic_order": "ferromagnetic"}, "notes_on_the_results": {"notes": ["With 2% less and more volume (steps of 0.02 in ln V), and the shape and atoms relaxed, in the same magnetic order, the pressure changes by +1.57 and −1.44 GPa, which is a bulk modulus of 75.2 GPa. Each 1% of volume changes a by 0.28% and c by 0.43%.", "The integral of the spin density's size, which is 0.51 μB per atom, changes by −0.91% when squeezed and by +0.90% when stretched, so d ln m/d ln V is 0.45. The net moment changes by −0.030 and +0.029 μB per formula unit."]}, "run_times": {"this_property": ["r²SCAN relaxation in a fixed cell, 7 runs (9 atoms, 637 k-points, spin-polarised): from 25 s (1 step) to 87 s (3 steps) on 16 vCPUs (Intel Xeon), summing to 4.8 min."]}}